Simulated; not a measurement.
{"material": "amorphous W₆₄Ta₂₄Cu₁₂", "nominal_atomic_percent": {"Cu": 12.0, "Ta": 24.0, "W": 64.0}, "how_its_cells_were_made": "The learned potential PET-MAD-S 1.6 cooled 6 melts of about 100 atoms (starting temperature 3000 to 3400 K) at 24 to 210 K/ps, with its pressure corrected to DFT's, to 45% of their starting temperature, and then to 300 K in a few ps. VASP, in r²SCAN at one k-point, without spin, then relaxed each glass's atoms and volume at 0 K. So fast a quench leaves more disorder than a real glass has, and the composition may really crystallise or unmix.", "cells": 5, "density": {"method": "The volume that VASP's r²SCAN gave after the learned potential's quench.", "known_error": "Against 31 measured amorphous metals it was 3% high on average, and its root-mean-square error in a change was 9%.", "g_per_cm3": 17.1}, "resistivity": {"method": "Calculated by the Kubo–Greenwood formula, in r²SCAN without spin, by our plane-wave PAW DFT code, at 500 eV on a shifted 3×3×3 mesh. The formula's delta function is broadened to a half-width of 0.1 eV at 1/e of its height. The cells' conductivities are averaged over the axes and then over the cells. The structure is VASP's relaxed one, with no thermal motion, so the temperature enters only by the Fermi function. Spin–orbit coupling, localisation beyond the cell, and a real sample's impurities, voids and surfaces are left out.", "known_error": "It narrowly missed our bar on 93 measured amorphous metals with under 40% of Mn, Fe and Co. It was about 10% low on average, and the root-mean-square error of the logarithm was 26% (32% among films), against 53% for one constant. By a split made afterwards, the 71 that are based on transition metals give 21% against 28%, with 83% of clearly different pairs in the right order, where our bar is 85%. All ten that measure over 300 µΩ cm came out at 0.4 to 0.7 of that. Only one of the 93 held nitrogen, and none was a boride or phosphide of an early transition metal.", "numerical_tests": "In tests on other cells, a 4×4×4 mesh moved seven resistivities by −2 to +7%. In PBEsol, 200 atoms moved three glasses' by about 1%, and raised a better conductor's by 19%. Our own sum on VASP's matrix elements agreed within 3% in three cells, in r²SCAN and PBEsol.", "cautions": ["Some of these results are doubtful; see the notes after them."], "at_300_k_microohm_cm": 148.0, "its_standard_error_over_the_cells": 1.0, "by_cell_microohm_cm": {"1": 152.0, "2": 149.0, "3": 148.0, "4": 148.0, "5": 142.0}, "at_other_broadenings_microohm_cm": {"0.05 eV": 155.0, "0.2 eV": 144.0, "0.4 eV": 139.0}, "notes_on_the_results": {"cautions": ["In cells 1 and 3, the program found no broadening at which the conductivity is level at 300 K.", "Among the checked alloys that were calculated at 100 to 200 µΩ cm, one constant did as well as this method (22%), so a small difference from another such alloy may not be real."]}}, "thermal_conductivity": {"method": "The electrons' part is from the same Kubo–Greenwood sums, in r²SCAN without spin, by our plane-wave PAW DFT code. The vibrations' part is by the harmonic theory of Allen and Feldman, in r²SCAN without spin, by our plane-wave PAW DFT code. That relaxed the atoms of cells 1 and 2 again, and found the force constants by perturbation theory, at 500 eV and Γ with the levels smeared by 0.2 eV. They were interpolated to 4×4×4 wavevectors, and the theory's delta function was given a standard deviation of 0.45 meV. The structure is frozen at every temperature. Anharmonicity and the long free paths of sound waves are left out.", "known_error": "It failed our check on 17 totals from laboratories, with a root-mean-square error of the logarithm of 44%, against 42% for a guess from one resistivity for all. Without one paper's three Fe–Sn films, whose values are indirect, those are 27 and 39%. By a split made afterwards, the seven non-magnetic ones, all bulk glasses of Zr or Pd, give 9 and 15%, but are too few to judge by. The electrons' part has the resistivity's error. In five non-magnetic glasses the vibrations' part was 0.4 to 0.8 of what the measured total leaves after the Wiedemann–Franz law. Only room temperature was compared.", "total_at_300_k_w_per_m_k": 5.57, "electrons_part_at_300_k_w_per_m_k": 4.98, "their_lorenz_number_v2_per_k2": 2.45e-08, "vibrations_part_at_300_k_w_per_m_k": 0.59, "total_by_temperature_w_per_m_k": {"100 K": 2.14, "150 K": 3.03, "200 K": 3.89, "250 K": 4.73, "300 K": 5.57, "400 K": 7.26, "500 K": 8.97, "600 K": 10.7}}, "thermopower": {"method": "The same Kubo–Greenwood sums, in r²SCAN without spin, by our plane-wave PAW DFT code.", "known_error": "It isn't converged in the mesh or the broadening, and halving or doubling that flipped its sign in about a third of 270 alloys. In three papers' nine glasses, eight of them based on Ca or Ga, its sign was right, and its root-mean-square error was 4 µV/K, against 6 for guessing zero. It didn't follow their changes with composition.", "at_300_k_microvolt_per_k": 3.6, "its_standard_error_over_the_cells": 2.0, "at_other_broadenings_microvolt_per_k": {"0.05 eV": 6.2, "0.2 eV": 2.6}}, "density_of_states": {"method": "Our sums over the same levels, in r²SCAN without spin, by our plane-wave PAW DFT code, each broadened by exp(−x²/s²) with s = 0.15 eV, and counting both spins.", "known_error": "It wasn't checked against measurements. A measured Sommerfeld coefficient is larger than the bare one, by the electrons' coupling to vibrations and spins.", "at_the_fermi_level_per_ev_and_atom": 0.69, "bare_sommerfeld_coefficient_mj_per_k2_and_mole_of_atoms": 1.6, "by_depth_below_the_fermi_level_per_ev_and_atom": {"0.5 eV": 0.85, "1 eV": 0.96, "1.5 eV": 1.07, "2 eV": 1.19, "2.5 eV": 1.27, "3 eV": 1.21, "3.5 eV": 1.22, "4 eV": 1.17, "4.5 eV": 0.93, "5 eV": 0.99, "5.5 eV": 0.66, "6 eV": 0.25, "6.5 eV": 0.14, "7 eV": 0.17, "7.5 eV": 0.08, "8 eV": 0.08}}, "thermodynamics": {"method": "Our harmonic sums over the modes of cells 1 and 2, in r²SCAN without spin, by our plane-wave PAW DFT code, at constant volume and with no part for electrons or spins.", "known_error": "They weren't checked against measurements. They leave out anharmonicity, expansion, the glass transition and the configurational entropy.", "heat_capacity_j_per_g_k": {"100 K": 0.106, "150 K": 0.126, "200 K": 0.135, "250 K": 0.139, "300 K": 0.142, "400 K": 0.144, "500 K": 0.146, "600 K": 0.146}, "vibrational_entropy_at_300_k_j_per_k_and_mole_of_atoms": 38.0, "zero_point_energy_mev_per_atom": 25.7}, "notes_on_the_results": {"remarks": ["1 of the 6 melts showed Bragg peaks at first, and ended amorphous only when cooled again, faster.", "One melt gave no relaxation. The relaxation stalled."]}, "run_times": ["r²SCAN ground state and Kubo–Greenwood sums in our DFT code, 5 runs (100 atoms): 387 to 479 s each on 16 vCPUs (AMD EPYC).", "r²SCAN relaxation, perturbation theory and Allen–Feldman sums in our DFT code, 2 runs (100 atoms): 796 to 911 s each on 16 vCPUs (AMD EPYC)."]}